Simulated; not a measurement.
{"formula": "CoCrN2", "space_group": "R3m", "property": "magnetic ground state among collinear orders", "method": {"name": "r²SCAN", "program": "dft", "known_error": "On metals of V to Ni other than oxides and halides in our tests, it told rightly whether a magnet has a net moment or is an antiferromagnet in 82 of 96, made strong magnets' net moments 14% too large on average, and gave moments to 13 of 22 that have no magnetic order. Its competing phases and elements may have used any of our builds. Put on one zero, their energies agreed within 0.13 meV per atom in nine of ten, but about one magnetic run in fifty ended in another state."}, "notes": ["The moments are spins alone, and a site's is that within a sphere whose radius is about 0.4 of its atom's shortest bond.", "A label such as N1 counts that element's sites, in the structure's order.", "Moments that are too large can reverse the polarisation's sign, as they do in iron.", "In our tests r²SCAN made most magnetic metals' net moments too large, a few by over half. A weak moment can be several times too large, and even a large one may not be real.", "r²SCAN puts the magnetic metals Cr, Fe and Co too low in energy beside many of their compounds, so this crystal's energy above the hull may be too high."], "caution": "Some of these results are doubtful; see the notes after them.", "values": {"magnetic_order": "ferrimagnetic", "kind_of_order_is_decided_in_this_method": true, "net_moment_μB_per_formula_unit": 0.17, "magnetisation_T": 0.049, "site_moments_μB": {"Co": 1.72, "Cr": -1.62, "N1": 0.13, "N2": 0.19}, "spin_polarisation_at_fermi_level_percent": -14, "list_of_orders": [{"order": "the ground state's order (spins opposed in all of the Co–Cr pairs at 2.97 Å and all at 3.12 Å)", "energy_meV_per_magnetic_atom": 0}, {"order": "spins opposed in half of the Co–Cr pairs at 2.97 Å and half at 3.12 Å", "energy_meV_per_magnetic_atom": 17.7}, {"order": "spins opposed in all of the Co–Cr pairs at 2.97 Å and none at 3.12 Å", "energy_meV_per_magnetic_atom": 30}, {"order": "spins opposed in none of the Co–Cr pairs at 2.97 Å and all at 3.12 Å (1.2 μB on Co)", "energy_meV_per_magnetic_atom": 44}]}, "structure": {"cell": {"a": 3.104, "c": 14.787}, "sites": [["Co", "3a", 0, 0, 0], ["Cr", "3a", 0, 0, 0.4937], ["N", "3a", 0, 0, 0.3704], ["N", "3a", 0, 0, 0.8686]], "relaxed_in": "r²SCAN", "starting_structure": "a calculated one from the Alexandria database"}, "ground_state": {"method": "r²SCAN", "program": "dft", "energy_above_hull_meV_per_atom": 125}, "notes_on_the_results": {"notes": ["By their coarse meshes of k-points, the list's energies can be several meV off.", "The polarisation is averaged over about 0.1 eV, and is negative since it favours the minority spin.", "Another structure of this formula, one from our own calculations in space group P-4m2, lies 39 meV per atom below the crystal.", "Spins are opposed in all of the Co–Cr pairs at 2.97 Å and in none of the Co–Co pairs at 3.10 Å.", "This is the lowest state found from 15 collinear starts. The list's distances and energies, per Co or Cr atom, are from rougher runs with fewer k-points, on the structure relaxed from parallel spins. Some spins of a parallel start turned over by themselves, so there is no relaxed parallel state to compare with. The list leaves out further states, from +51 up."]}}